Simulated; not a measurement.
{"formula": "MgHg4S5", "space_group": "P3m1", "property": "band gap under pressure", "method": {"name": "r²SCAN+rVV10, from cells of slightly less and more volume with the shape and atoms relaxed, at 0 K", "program": "dft", "known_error": "In our tests of r²SCAN on nine mostly stiff crystals without moments, the gap's dE/d ln V was on average 1.0 eV from the measured one and its dE/dP 7 meV per GPa, though a soft crystal's error per GPa can be many times that."}, "notes": ["The remaining notes are on the crystal's structure and ground state.", "The ground state's two gaps alone don't show whether spin–orbit coupling has inverted the bands."], "caution": "Some of these results are doubtful; see the notes after them.", "values": {"gap_slope_with_pressure_meV_per_GPa": 15.9, "gap_slope_with_log_volume_eV": -0.97, "least_direct_gap_slope_with_log_volume_eV": -0.97, "hydrostatic_bulk_modulus_GPa": 61.2}, "structure": {"cell": {"a": 4.138, "c": 33.705}, "sites": [["Mg", "1a", 0, 0, 0], ["Mg", "1a", 0, 0, 0.1949], ["Hg", "1a", 0, 0, 0.3927], ["Hg", "1a", 0, 0, 0.596], ["Hg", "1a", 0, 0, 0.7995], ["Hg", "1b", "1/3", "2/3", 0.0954], ["Hg", "1b", "1/3", "2/3", 0.2905], ["Hg", "1b", "1/3", "2/3", 0.4943], ["Hg", "1b", "1/3", "2/3", 0.6977], ["Hg", "1b", "1/3", "2/3", 0.901], ["S", "1a", 0, 0, 0.1221], ["S", "1a", 0, 0, 0.3169], ["S", "1a", 0, 0, 0.5203], ["S", "1a", 0, 0, 0.7237], ["S", "1a", 0, 0, 0.9272], ["S", "1b", "1/3", "2/3", 0.0196], ["S", "1b", "1/3", "2/3", 0.2145], ["S", "1b", "1/3", "2/3", 0.4185], ["S", "1b", "1/3", "2/3", 0.622], ["S", "1b", "1/3", "2/3", 0.8254]], "relaxed_in": "r²SCAN+rVV10", "starting_structure": "a calculated one from the Alexandria database"}, "ground_state": {"method": "r²SCAN+rVV10", "program": "dft", "energy_above_hull_meV_per_atom": 52, "band_gap_eV": 0.18, "band_gap_with_spin_orbit_eV": 0.13, "magnetic_order": "none"}, "notes_on_the_results": {"notes": ["With 1% less and more volume (steps of 0.01 in ln V), and the shape and atoms relaxed, the pressure changes by +0.63 and −0.60 GPa, which is a bulk modulus of 61.2 GPa. Each 1% of volume changes a by 0.34% and c by 0.31%.", "The r²SCAN+rVV10 gap changes by +10 meV when squeezed and by −10 meV when stretched, so dE/d ln V is −0.97 eV and dE/dP is 15.9 meV per GPa.", "The gap stays direct, so the least direct gap has nearly the same slope.", "A slope of under 1 eV in the volume is within the method's error, so even its sign is unsure.", "Spin–orbit coupling may invert the bands, and these values, which leave it out, could then be far off.", "The remaining notes are on the crystal's structure and ground state.", "In r²SCAN+rVV10, a gap as narrow as this crystal's is often half the real one, or less."]}, "run_times": {"this_property": ["r²SCAN+rVV10 relaxation in a fixed cell, 5 runs (20 atoms, 144 k-points): from 21 s (1 step) to 65 s (7 steps) on 16 vCPUs (AMD EPYC), summing to 3.3 min.", "r²SCAN+rVV10 single point with band energies, 3 runs (20 atoms, 64 k-points, bands at 52 k-points): 19 to 44 s each on 16 vCPUs (AMD EPYC), summing to 87 s.", "Together these used 76 vCPU-minutes."]}}